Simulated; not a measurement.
{"formula": "W6Fe6C", "space_group": "Fd-3m", "property": "magnetic ordering temperature, exchange couplings and magnons", "method": {"name": "r²SCAN linear response, with a classical Monte Carlo", "program": "The DFT code and UppASD 6.0.2"}, "notes": ["The spins are turned slightly, with all the electrons free to relax, and the energy is mapped on E = −Σ J e·e over pairs of unit vectors, so a positive J favours parallel spins.", "The Curie–Weiss temperature is much rougher than an ordering temperature, and can have the wrong sign where couplings compete.", "A coupling's neighbours are the number of such pairs that an atom of its first site has, on average.", "An element's sites are numbered as they come in the structure.", "The values leave out spin–orbit coupling.", "The remaining notes are on the crystal's structure and ground state.", "r²SCAN puts the magnetic metals Cr, Fe and Co too low in energy beside many of their compounds, so one that has been made can seem unstable, most of all where that element is among its competing phases.", "r²SCAN can give a metal moments that are too large, or that the real one lacks, and can choose the wrong order."], "caution": "Some of these results are doubtful; see the notes after them.", "structure": {"origin_choice": 2, "cell": {"a": 11.018}, "sites": [["W", "48f", 0.4301, 0.125, 0.125], ["Fe", "16c", 0, 0, 0], ["Fe", "32e", 0.2065, 0.2065, 0.2065], ["C", "8b", 0.375, 0.375, 0.375]], "relaxed_in": "r²SCAN", "starting_structure": "a measured one from the Crystallography Open Database"}, "values": {"curie_temperature_K": 846, "mean_field_temperature_K": 1190, "curie_weiss_temperature_K": 1170, "model_keeps_the_order": true, "magnon_bandwidth_meV": 376, "spin_wave_stiffness_meV_Å2": 380, "exchange_stiffness_pJ_per_m": 13, "mean_spins_with_what_they_induce_μB": {"Fe1": 2.02, "Fe2": 2.51}, "chief_couplings": [{"pair": "Fe1–Fe2", "distance_Å": 2.37, "neighbours": 6, "J_meV": 40.2}, {"pair": "Fe1–Fe2", "distance_Å": 3.94, "neighbours": 2, "J_meV": 6.2}, {"pair": "Fe2–Fe2", "distance_Å": 2.54, "neighbours": 3, "J_meV": 31.8}, {"pair": "Fe2–Fe2", "distance_Å": 4.01, "neighbours": 6, "J_meV": 3.7}, {"pair": "Fe2–Fe2", "distance_Å": 5.25, "neighbours": 3, "J_meV": 27.5}, {"pair": "Fe2–Fe2", "distance_Å": 6.61, "neighbours": 3, "J_meV": -7.9}, {"pair": "Fe1–Fe1", "distance_Å": 3.9, "neighbours": 6, "J_meV": 12.5}]}, "measured": ["Measured: Curie-Weiss temperature 28 K (η-carbide type, Curie-Weiss susceptibility fit)."], "ground_state": {"method": "r²SCAN", "program": "dft", "energy_above_hull_meV_per_atom": 76, "magnetic_order": "ferromagnetic"}, "notes_on_the_results": {"notes": ["In this calculation it is a metal.", "All of one atom's couplings add up to: Fe1 +307, Fe2 +307 meV. The model fades them out between 12 and 24 Å, and each sum is of the faded ones, though the chief couplings are given whole.", "In the model this order is stable against every small turn, so no spiral, canting or other order lies lower.", "The magnons are from linear spin-wave theory without anisotropy. The higher magnons would be broadened by the electrons' spin flips.", "The response is on a k-mesh of 343 points, with a smearing of 0.1 eV.", "A metal's distant couplings converge slowly. In our test on 142 metals of up to 16 atoms, by the force theorem, a k-mesh 1.5 times as fine, with the couplings faded out by 36 Å, changed the mean-field temperature by a median 1%. It changed those stiffnesses and magnon speeds that we would give as values by a median 3%, and one in ten by over 14%, and it reversed the order's stability against small turns in 9 of the metals."]}, "run_times": {"this_property": ["r²SCAN single point (26 atoms, 4×4×4 k-mesh, spin-polarised, light settings): 21 s on 4 vCPUs (AMD EPYC).", "r²SCAN single point with exchange couplings (26 atoms, 7×7×7 k-mesh, spin-polarised): 20 min on 16 vCPUs (Intel Xeon).", "UppASD, classical Heisenberg Monte Carlo temperature scan with the model's ground state and spin waves (12 spins and 12,512 couplings per cell, supercells of some thousands of spins): 9.9 min on 4 vCPUs (Intel Xeon).", "Together these used 6.0 vCPU-hours."]}}